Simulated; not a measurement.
{"formula": "BaZn2Sn2O7", "space_group": "I4/mmm", "property": "electric field gradients and quadrupole couplings", "method": {"name": "r²SCAN", "program": "dft", "known_error": "In our tests on 74 crystals, 83 quadrupole couplings of various elements lay typically 10% from the measured ones, and within 25% four times in five, though small ones can be far off."}, "notes": ["The gradients are for atoms at rest. Vzz is the tensor's principal value of largest size. A coupling is the size of eQVzz/h, for the isotope's tabulated quadrupole moment Q (Stone, IAEA, INDC(NDS)-0833, 2021). A site's number counts its element's sites in the structure's order.", "Spin–orbit coupling is left out, which can move the gradients at and beside Sn. In our tests it moved some heavy elements' by next to nothing, and Bi's in Bi₂Se₃ by over half.", "The remaining notes are on the crystal's structure and ground state.", "The gap of an oxide of Zn, Cd, In or tetravalent Sn in r²SCAN is often half the real one."], "structure": {"cell": {"a": 4.156, "c": 17.29}, "sites": [["Ba", "2a", 0, 0, 0], ["Zn", "4d", 0, 0.5, 0.25], ["Sn", "4e", 0, 0, 0.3831], ["O", "2b", 0, 0, 0.5], ["O", "4e", 0, 0, 0.2649], ["O", "8g", 0, 0.5, 0.1212]], "relaxed_in": "r²SCAN", "starting_structure": "a calculated one from the Alexandria database"}, "values": {"sites": {"Ba": {"Vzz_1e21_V_per_m2": -4.77, "asymmetry": 0.0, "isotope": "137Ba", "quadrupole_coupling_size_MHz": 27.2, "highest_NQR_line_MHz": 13.6}, "Zn": {"Vzz_1e21_V_per_m2": 2.08, "asymmetry": 0.0, "Vzz_axis": "along c (towards a neighbouring O)", "isotope": "67Zn", "quadrupole_coupling_size_MHz": 6.13, "highest_NQR_line_MHz": 1.84}, "Sn": {"Vzz_1e21_V_per_m2": -4.28, "asymmetry": 0.0}, "O1": {"Vzz_1e21_V_per_m2": 10.3, "asymmetry": 0.0, "isotope": "17O", "quadrupole_coupling_size_MHz": 6.35, "highest_NQR_line_MHz": 1.91}, "O2": {"Vzz_1e21_V_per_m2": 0.51, "asymmetry": 0.0, "isotope": "17O", "quadrupole_coupling_size_MHz": 0.316, "highest_NQR_line_MHz": 0.095}, "O3": {"Vzz_1e21_V_per_m2": 9.56, "asymmetry": 0.72, "isotope": "17O", "quadrupole_coupling_size_MHz": 5.92, "highest_NQR_line_MHz": 1.64}}}, "ground_state": {"method": "r²SCAN", "program": "dft", "energy_above_hull_meV_per_atom": 75, "magnetic_order": "none"}, "run_times": {"this_property": ["r²SCAN single point with electric field gradients (12 atoms, 243 k-points): 8 s on 4 vCPUs (AMD EPYC)."]}}